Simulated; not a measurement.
{"formula": "HgBeO2", "space_group": "I-42d", "property": "spin–orbit splittings at the band edges", "method": {"name": "r²SCAN with spin–orbit coupling", "program": "dft", "known_error": "In our tests on 11 semiconductors with no atom heavier than tellurium, r²SCAN's split-off energies were typically 5% under the measured ones (in Carrier and Wei, arXiv:cond-mat/0403409), while its gaps are usually too narrow, and its spin splittings have had only one test against measurement (Sakano et al., arXiv:1205.3005)."}, "notes": ["The bands, and so the gap, were made self-consistent with spin–orbit coupling, with no atom moved.", "Coordinates of k are in the reciprocal axes of the conventional cell."], "caution": "Some of these results are doubtful; see the notes after them.", "structure": {"cell": {"a": 4.696, "c": 7.843}, "sites": [["Hg", "4a", 0, 0, 0], ["Be", "4b", 0, 0, 0.5], ["O", "8d", 0.3635, 0.25, 0.125]], "relaxed_in": "r²SCAN", "starting_structure": "a calculated one from the Alexandria database"}, "values": {"r²SCAN_gap_without_the_coupling_eV": 0.49, "r²SCAN_gap_with_the_coupling_eV": 0.45, "valence_top_at": "near k = (0.6, 0, 0.01)", "conduction_bottom_at": "Γ", "valence_spin_splitting_meV": 15, "conduction_spin_splitting_meV": 0, "conduction_spin_splitting_coefficient_α_eV_Å": 0.06}, "ground_state": {"method": "r²SCAN", "program": "dft", "energy_above_hull_meV_per_atom": 148, "magnetic_order": "none"}, "notes_on_the_results": {"notes": ["r²SCAN's gap with the coupling, 0.45 eV, is well under HSE06's with spin–orbit coupling, 1.32, which can make the spin splittings many times too large.", "Without the coupling, neither edge is a threefold level that lies clear of the other bands, so no split-off energy is given.", "Spins at the valence edge: the band's two branches lie 15 meV apart. The edge is a valley away from the k-points at which time reversal makes them meet, so it has no linear coefficient. Of such points the band comes nearest to the edge at the zone-boundary point k = (0.5, 0, 0.5), 48 meV lower, near which its branches part by 2αk, with α of 0.36 eV Å roughly along [3 0 1] and next to nothing across it.", "Spins at the conduction edge: the band's two branches lie within 1 meV of each other. Near Γ they part by 2αk, with a linear coefficient α of 0.06 eV Å across [0 0 1] and next to nothing along it. The spins turn the opposite way to k as k goes round the point, in Dresselhaus's pattern. Their component along any one axis makes up at most 50% of their squared length, with each direction of k weighted by its splitting squared. Rashba's pattern makes up 0% of the spins' squared length, with the same weights.", "The remaining notes are on the crystal's structure and ground state.", "In r²SCAN, a gap as narrow as this crystal's is often half the real one, or less."]}, "run_times": {"this_property": ["r²SCAN+SOC single point with band energies (8 atoms, 200 k-points, with a search for the band edges over many further k-points): 14 s on 16 vCPUs (AMD EPYC)."]}}